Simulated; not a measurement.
{"formula": "Sr2Cu5Au12", "space_group": "R-3m", "property": "Mössbauer parameters", "of": {"nucleus": "197Au"}, "method": {"name": "r²SCAN", "program": "dft", "known_error": "Those of linear gold(I) were 11 to 38% too small, and those of square-planar gold(III) up to 1.9 mm/s off, most of all where the measured one is near zero."}, "notes": ["Spin–orbit coupling is left out, which can move the gradients at and beside Au. In our tests it moved some heavy elements' by next to nothing, and Bi's in Bi₂Se₃ by over half."], "values": {"sites": {"Au1": {"isomer_shift_mm_per_s": null, "quadrupole_splitting_mm_per_s": -1.73, "Vzz_1e21_V_per_m2": -16.3, "asymmetry": 0.15, "Vzz_axis": "along c"}, "Au2": {"isomer_shift_mm_per_s": null, "quadrupole_splitting_mm_per_s": 2.53, "Vzz_1e21_V_per_m2": 21.9, "asymmetry": 0.76, "Vzz_axis": "at 65° to its shortest bond (to Cu)"}}}, "structure": {"cell": {"a": 9.339, "c": 13.755}, "sites": [["Sr", "6c", 0, 0, 0.3458], ["Cu", "6c", 0, 0, 0.0922], ["Cu", "9d", 0.5, 0, 0.5], ["Au", "18f", 0.3, 0, 0], ["Au", "18h", 0.1544, 0.8456, 0.1801]], "relaxed_in": "r²SCAN", "starting_structure": "a calculated one from the Alexandria database"}, "ground_state": {"method": "r²SCAN", "program": "dft", "energy_above_hull_meV_per_atom": 36, "magnetic_order": "none"}, "notes_on_the_results": {"notes": ["The parameters are for atoms at rest. Velocities are for the γ ray of 77.3 keV. The splitting has the sign of eQVzz, for the ground level's tabulated quadrupole moment Q of +547 mb (Stone, IAEA, INDC(NDS)-0833, 2021). A site's number counts its element's sites in the structure's order.", "At Au1 the isomer shift comes out as +1.75 mm/s.", "At Au2 the isomer shift comes out as +1.87 mm/s.", "By Löwdin's projections in the DFT code, Au1's d orbitals hold 9.75 electrons, and dxy + dx²−y² − (dxz + dyz)/2 − dz² is +0.02, with z along the axis of Vzz; Au2's d orbitals hold 9.74 electrons, and dxy + dx²−y² − (dxz + dyz)/2 − dz² is −0.02, with z along the axis of Vzz. These counts move charge from anions to cations, so they compare only between sites with like neighbours, and to about 0.03 electron. A positive imbalance makes Vzz more positive, but uneven p orbitals, which aren't counted, often outweigh it.", "The isomer shift is against a source in Pt, from the density at the nucleus by a straight line that is fitted to the measured shifts of 12 sites. It misses those by nearly a fifth of their range, so the shift isn't given as a value."]}, "run_times": {"this_property": ["r²SCAN single point with electric field gradients (19 atoms, 9×9×9 k-mesh): 4.6 min on 4 vCPUs (Intel Xeon).", "r²SCAN single point with electric field gradients on a coarser k-mesh as a check (19 atoms, 7×7×7 k-mesh): 70 s on 4 vCPUs (Intel Xeon).", "r²SCAN single point (19 atoms, 7×7×7 k-mesh): 31 s on 16 vCPUs (Intel Xeon).", "Together these used 31 vCPU-minutes."]}}